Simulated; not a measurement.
{"formula": "Ba5As2OS", "space_group": "Cmc2_1", "property": "band gap under pressure", "method": {"name": "r²SCAN+rVV10, from cells of slightly less and more volume with the shape and atoms relaxed, at 0 K", "program": "dft", "known_error": "In our tests of r²SCAN on nine mostly stiff crystals without moments, the gap's dE/d ln V was on average 1.0 eV from the measured one and its dE/dP 7 meV per GPa, though a soft crystal's error per GPa can be many times that."}, "caution": "Some of these results are doubtful; see the notes after them.", "structure": {"cell": {"a": 4.682, "b": 18.909, "c": 13.19}, "sites": [["Ba", "4a", 0, 0.0054, 0], ["Ba", "4a", 0, 0.137, 0.2252], ["Ba", "4a", 0, 0.1733, 0.5848], ["Ba", "4a", 0, 0.2099, 0.8987], ["Ba", "4a", 0, 0.4635, 0.2482], ["As", "4a", 0, 0.3705, 0.5385], ["As", "4a", 0, 0.3875, 0.9123], ["O", "4a", 0, 0.0427, 0.6739], ["S", "4a", 0, 0.2978, 0.2365]], "relaxed_in": "r²SCAN+rVV10", "starting_structure": "a calculated one from the Alexandria database"}, "values": {"gap_slope_with_pressure_meV_per_GPa": -26.3, "gap_slope_with_log_volume_eV": 0.83, "least_direct_gap_slope_with_log_volume_eV": 0.83, "hydrostatic_bulk_modulus_GPa": 31.7}, "ground_state": {"method": "r²SCAN+rVV10", "program": "dft", "energy_above_hull_meV_per_atom": 36, "band_gap_eV": 0.8, "magnetic_order": "none"}, "notes_on_the_results": {"notes": ["With 2% less and more volume (steps of 0.02 in ln V), and the shape and atoms relaxed, the pressure changes by +0.67 and −0.60 GPa, which is a bulk modulus of 31.7 GPa. Each 1% of volume changes a by 0.09%, b by 0.30% and c by 0.61%.", "The r²SCAN+rVV10 gap changes by −19 meV when squeezed and by +15 meV when stretched, so dE/d ln V is 0.83 eV and dE/dP is −26.3 meV per GPa.", "The gap stays direct, so the least direct gap has nearly the same slope.", "A slope of under 1 eV in the volume is within the method's error, so even its sign is unsure.", "The remaining notes are on the crystal's structure and ground state.", "At its size, the gap in r²SCAN+rVV10 is typically 20 to 40% too narrow, by our tests, and can be under half the real one."]}, "run_times": {"this_property": ["r²SCAN+rVV10 relaxation in a fixed cell, 8 runs (18 atoms, 80 k-points): from 38 s (4 steps) to 60 s (5 steps) on 16 vCPUs (AMD EPYC), summing to 6.4 min.", "r²SCAN+rVV10 single point with band energies, 3 runs (18 atoms, bands at 21 k-points): from 15 s (40 k-points) to 22 s (80 k-points) on 16 vCPUs (AMD EPYC), summing to 53 s.", "Together these used 1.9 vCPU-hours."]}}